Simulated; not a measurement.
{"film": "Ni", "face": "Ni(111)", "precursor": "Ni(iPr-dad)2", "co_reactants": ["N2H4"], "abbreviations": {"iPr-dad": "1,4-diisopropyl-1,4-diazabutadiene, C8H16N2"}, "about": "A calculated cycle of thermal atomic layer deposition (ALD), in growth on one face of the film itself, so it says nothing of nucleation on another material. Its values are calculated, and use a measurement only where they say so. The precursor and the process may never have been tried, and volatility wasn't calculated. * marks an adsorbed species, (g) a gas and (s) a solid. Formulas show which atoms are joined, and no multiple bonds.", "caveat": "In rev-vdW-DF2's tests of this slab with Cl, CO and an adatom, a finer k-mesh than the energies' moved an energy of adsorption by up to 0.01 eV (0.8%), a wider cell (where the site was the same) by 0.007 eV (0.4%), and more held layers by 0.01 eV (0.6%), where the percentages are of those energies' mean size. r²SCAN+rVV10 makes the clean slab a stronger magnet than rev-vdW-DF2 does (0.81 μB an atom against 0.65), and can stand apart on it: counted from CH₄ and H₂, it puts a C atom 0.48 eV higher, against at most 0.13 on the pure metals without spin.", "series": ["Thermal ALD on Ni(111) with N2H4, in which the metal's precursor changes", "Thermal ALD on Ni(111) from Ni(iPr-dad)2, in which the co-reactant changes", "Thermal ALD from Ni(iPr-dad)2 and N2H4, in which the film or its face changes"], "conditions": "Ni(iPr-dad)2 at 10 Pa for 2 s, then N2H4 at 100 Pa for 10 s, each followed by 5 s in vacuum.", "method": {"slab": "The slab was cut from the crystal at rev-vdW-DF2's lattice (a = 3.497 Å), and is 6.1 Å thick, with its lowest 50% of atoms held. It's a magnet in rev-vdW-DF2, with up to 0.7 μB on an atom, and the learned potentials that proposed its structures take no spin.", "dft": "Plane-wave PAW DFT in our DFT code. Each adsorbed fragment and each step was calculated alone on a slab about 11 to 14 Å wide. Learned potentials proposed poses and paths, and rev-vdW-DF2 gave the structures and the adsorbates' harmonic vibrations. r²SCAN+rVV10, optB88-vdW and RPBE are single points on those. optB88-vdW is close kin to rev-vdW-DF2, so their agreement shows little. RPBE has no dispersion, and can leave a molecule unbound on those structures, which acts as a false barrier to its landing, so its kinetics means little for bulky precursors.", "network": "The steps were listed by rule: the loss of each ligand, the scissions of small fragments, chosen transfers of H and of ligands, and the ways to volatile products. A step outside that list may be faster. A metal complex or silane that any of our cycles doses is taken only in the pose in which it lands, even where a step makes it on the face. Some have a form that is lower by 0.2 to about 2 eV, so such a step can be far too slow. A larger ligand breaks down only by the one or two routes that a rough search with the learned potential PET-MAD found easiest, and takes H in one order. That choice matters: for one Ru precursor, adding other cycles' carbon fragments cut the growth 7 to 600 times, and the precursor's own deposition thousands of times.", "rates": "Harmonic transition-state theory, on the adsorbates' own modes less a saddle's lowest, with those under 50 cm⁻¹ raised to that, and ideal gases with their full entropy. There's no tunnelling, and equivalent paths count once. Diffusion and a molecule's landing in its adsorbed state are assumed to have no barrier. An atom joins or leaves a solid, with no barrier, as a bare adatom. On a flat face a lone one usually lies well above the solid, so the last ligand may leave more easily at a real step or island. A metal atom can also do so with one of the face's O, as at a kink, and in a further run with one halogen. Either can give etching, which may or may not be real. Where DFT's layers of a compound film's own elements, or of Al or Zn, gather into islands, atoms also pass straight between those and the solids, which can speed etching as well as growth, though a step's values are a lone adatom's. Other atoms first have to leave theirs.", "simulation": "Our own mean-field rate equations, with 15 sites a nm² and nothing fitted to measurements, ran from the clean face for up to 100 cycles. Residues can go on building up for thousands, so even a growth that isn't marked as still changing may later fall, or stop. By-products never return, one with a metal, Si or B but no C or H leaves no faster than its vapour pressure in that functional allows (where it isn't also a reactant, and the calculated solids and 100 Pa of O2 can make it up; RPBE's is often many powers of ten above the others', and can give false etching), and the face keeps its structure. In a cycle, residues stay on top and block the face, and a solid that their chemical potentials favour is only noted. The precursor was also run by itself, on the steps that all its cycles on this face share, and once more with its metal's carbides, nitrides, oxides and phosphides free to grow and one atomic layer of the film within reach. Any carbon of its own can also become graphite, with no barrier, in a third such run, and in no other. In those three its own O, and its N except on a nitride, are crowded as its other fragments are. No other solid has a surface of its own, so the model can miss the growth of an oxide that ends a real window. The cycles ended sooner only where they repeated exactly, or were very slow to integrate. Any others are marked as still changing if their deposit varied by over 5% plus 0.005 atoms a nm² in the last 30, unless they swing. A swing's mean can depend on the time steps. Bare foreign adatoms that are under 1e-20 a site name no solid, unless the face also holds islands of them, or bare carbon chains.", "crowding": "A fragment's binding weakens as in DFT's layers of it, or of one with the same two or more atoms other than H, and steeply beyond the densest, which a small cell can make too sharp for a large ligand. Any other, and NH3, is raised by the layer's spreading pressure times its van der Waals footprint, and if it's volatile by at most its binding. Any attraction in DFT's layers is left out, unless single atoms gather into islands. A gas with a calculated vapour pressure counts as volatile above 1e-4 Pa, a sharp switch that can itself start or stop the growth. Only this cycle's own layers lend their curves, so another cycle on this face may crowd the same fragment differently. A molecule that may lie on top of the layer takes almost no room, so one that evaporates slowly can pile up past a layer. A metal complex's saddle is raised as its reactants are, and any other by the mean of its two sides. There are no hydrogen bonds between unlike species, so NH3 and H2O are hindered too much. In 5678 of our rev-vdW-DF2 calculations of a fragment or a saddle in a layer of another, made after this rule was chosen, the mean rise was 0.52 eV, and 0.80 eV by this rule, whose mean error was 0.50 eV (77% of the rises' mean size). 40% of those layers were of O, CO, Cl or F, and 75% on pure metals. A full layer can jam, since a step's products need their whole size in it, which can give a false lack of growth. Growth can be very sensitive to those sizes: making one residue 7% smaller cut one cycle's a hundredfold, and giving fragments that differ only in H their own sizes, in place of one, moved some onsets by over 200 K, in several functionals alike. The model also assumes that H crowds only H, that bare metal atoms crowd only each other, that a co-reactant's own O, N, halogen, Si, B, Al or Zn species crowd only each other (but for O beside a halide or oxide precursor), and that all the rest crowd each other. In DFT's layers those groups do crowd each other. The assumption stands in for a real layer's defects and for reactions on top of it, so the groups' amounts can add up to more than a real face holds. One further run has a single group. Where a layer was calculated in two cells, and its lone fragment binds more strongly in the wider one than in the narrower, that gain is left out, as is any smaller repulsion."}, "checks_against_measurements": ["This model missed our pass mark against published processes (70% of each outcome right, and temperatures within 50 K, better than guessing their median and 75% in order). So did an earlier version, whose cases guided its changes. It ran at its own doses, on flat faces, and is fitted to no case, but wasn't built blind to any. Growth counted, self-limited or not, at any temperature that the paper tried, unless one foreign solid stayed favoured. The figures are rev-vdW-DF2's. Its new cases are too few for a pass. Of 6 processes that grew the metal, it grew it in 3, but all of those are just old cases with one more dose. In 6 that grew an oxide or a nitride, it grew no metal, but nothing else either. For 7 precursors, its temperatures of decomposition were a mean 219 K from the published ones (42% of the absolute temperature; +162 K with its sign), or 120 K (23%; +40 K) if their carbon can become graphite, against 85 K for guessing their median. Many of the published ones are only upper bounds, and one is disputed. On the old cases, which are no test of the changes, it grew the metal in 19 of the 24 that did (RPBE in 4, and rev-vdW-DF2 in 2 if every adsorbate crowds every other), and wrongly in 3 of the 11 that didn't. It was off by 78 K (16%; +58 K) in 18 lowest reported temperatures of growth, against 47 K for guessing, and by 267 K (50%; +255 K) in 8 of decomposition, or 126 K (24%; +37 K) with graphite, against 86 K. Temperatures outside 50 to 650 °C count as those ends, and without graphite 9 of the 15 precursors didn't decompose below 650 °C. Most of the processes that grew the metal burn the ligands of Ru, Rh or Ir, and none confirms the model's growth from a chloride, or of a silicide or an aluminide.", "The model also missed our pass mark on published processes for Co, Cu, Ni, Pt, W and four nitrides, with no silicide or aluminide among them. They were listed beforehand, but the model was then changed after runs on closely related cycles, and a few weren't calculated. In rev-vdW-DF2 it grew the metal in 13 of 15 that did (7 if every adsorbate crowds every other, and 4 in RPBE), though two of those were only a Cu precursor's own decomposition. The count stayed at 13 until more of nitrogen's steps were added, which made it 14, but that came after these results had been seen, so the gain is no test. It grew the metal in just 2 of 12 more that had been set aside as poorer tests. It grew a conducting nitride in 2 of 10 that did, and only from 450 °C. Of 28 that gave an oxide, another nitride or nothing, it wrongly grew the conductor in 11 (4 with that crowding), and nothing in 14. With O₂ or O₃ as the only co-reactant, all 12 processes of Co, Cu, Ni and W really gave oxides, but it gave the metal in 7. It was off by a mean 122 K (23% of the absolute temperature; +89 K with its sign) in 11 lowest reported temperatures of growth, most of all on the nitrides, against 79 K for guessing their median. In 11 temperatures of decomposition, many only bounds and none on Cu or Ni, it was off by 264 K (51%; +264 K), or 135 K (26%; +84 K) with graphite, against 66 K. Those figures count as 650 °C the 2 that didn't grow below that, and the 7 that didn't decompose (1 with graphite).", "Against the tabulated enthalpies of 26 whole reactions of 12 precursors (halides, carbonyls and RuO₄), for each molecule of precursor, the mean absolute error was 1.57 eV (47% of the mean size) in rev-vdW-DF2, 1.59 (47%) in r²SCAN+rVV10, 1.94 (57%) in optB88-vdW and 1.76 (52%) in RPBE. Every one was too far uphill in every method, so the methods' spread doesn't show this error. VASP repeated three of them in all but RPBE, and was a further 0.05 to 0.36 eV uphill (2% to 13% of the error). In rev-vdW-DF2, 93 differences between them of over 0.3 eV (5.1 on average) were 15% off, and 95% had the right sign. So rev-vdW-DF2 missed our pass mark (0.5 eV and 15%). For 3 that burn two precursors' ligands, the mean absolute error was 5.53 eV (8.9% of the mean size) in rev-vdW-DF2, 4.46 (7.1%) in r²SCAN+rVV10, 5.67 (9.1%) in optB88-vdW and 4.88 (7.8%) in RPBE. So rev-vdW-DF2 missed our pass mark (the same).", "Against 15 barriers of small molecules on Ru, Rh, Ir and NiAl, derived from measurements (three are those of functionals that match molecular beams, one of them RPBE), the mean absolute error was 0.41 eV (46% of the mean size) in rev-vdW-DF2, 0.50 (55%) in r²SCAN+rVV10, 0.35 (39%) in optB88-vdW and 0.16 (18%) in RPBE. On average rev-vdW-DF2 put the 7 from the gas 0.56 eV (77%) too low, the 5 splittings on the surface 0.29 eV (31%) too low and the 3 recombinations 0.28 eV (22%) too high. In rev-vdW-DF2, 29 differences between them of over 0.2 eV (0.87 on average) were 58% off, and 86% had the right sign. So rev-vdW-DF2 missed our pass mark (0.2 eV and 25%, with differences under 50% off and 85% right in sign). RPBE met it. Trends between faces are barely tested. No measured case had a halogen, a precursor or a large ligand, or was on Mo or a silicide.", "Against 9 binding energies of H, O and small molecules on Ru, Rh and Ir, derived from measurements, the mean absolute error was 0.33 eV (29% of the mean size) in rev-vdW-DF2, 0.49 (43%) in r²SCAN+rVV10, 0.33 (29%) in optB88-vdW and 0.29 (25%) in RPBE. In rev-vdW-DF2, all of them were too strong. RPBE's error is mostly that of NH₃ and two alkanes, which it binds too weakly or not at all. In rev-vdW-DF2, 7 differences between them of over 0.2 eV (0.61 on average) were 25% off, and 100% had the right sign. So rev-vdW-DF2 missed our pass mark (0.2 eV and 25%, with differences under 50% off and 85% right in sign). Trends between faces are barely tested. No measured case had a halogen, a precursor or a large ligand, or was on Mo or a compound."], "this_network": {"fragments": 85, "steps": {"with a saddle": 122}, "layers": 12}, "how_steps_are_given": "Each functional's list is the reaction energy and the barrier (electronic, in eV), and log10 of the rate constant per second at 200, 300 and 400 °C. All are for the bare face, and count from reactants that lie apart, so crowding changes them. A rate is the constant times each reactant's coverage, and a landing's is for one site at its dose's pressure. The bonds and the prefactor are rev-vdW-DF2's, and the prefactor goes with the electronic barrier at 300 °C. The lists of fastest steps rank only scissions, chosen transfers and desorption, and not additions or most other reverse steps, which may be faster.", "cycle": {"simulation": "rev-vdW-DF2's at 350 °C", "outcome": "self-limited growth", "its last cycle's balance for each Ni atom, to two figures, without traces but with side reactions, which an endless supply of gas can make huge": "Ni(iPr-dad)2(g) + 2300 N2H4(g) → Ni(s) + 2.5 NHNH(g) + 16 HCN(g) + 4600 H2(g) + 2300 N2(g) + 0.056 NH3(g)", "route": "One closed route along that cycle's net flows, for one unit of Ni. Others run beside it, so its net reaction needn't be the balance.", "net": {"reaction": "Ni(iPr-dad)2(g) + 6 N2H4(g) → Ni(s) + 16 HCN(g) + 20 H2(g)", "electronic energy, and free energy at 200, 300 and 400 °C with each gas at 1 bar, in eV": {"rev-vdW-DF2": [24.24, -0.9, -5.0, -9.14], "r²SCAN+rVV10": [27.19, 2.05, -2.04, -6.19], "optB88-vdW": [22.84, -2.3, -6.39, -10.54], "RPBE": [19.63, -5.51, -9.6, -13.75]}, "agreement": "The functionals agree on the sign at 300 °C, where they differ by up to 7.56 eV, or 131% of its mean size.", "by_other_methods": {"about": "Enthalpy at 298 K, partly from measurement. The gases and the solid's free atoms are in each method, in Gaussians, with rev-vdW-DF2's vibrations. The atoms condense by their elements' measured enthalpies of sublimation (CRC Handbook, 2000), and a compound forms from its elements in rev-vdW-DF2. It has no spin–orbit coupling, whose lowering of a heavy atom would put deposition further downhill. No rate or simulation uses it. Against the tabulated enthalpies of 12 reductions of gaseous halides and oxides by H₂, the mean absolute error was 0.46 eV (20% of the mean size) in ωB97M-V, 0.55 (23%) in ωB97M(2) and 0.35 (15%) in CCSD(T). So ωB97M-V missed our pass mark (0.5 eV and 15%). On the 26 reactions by which the slabs' methods were checked, the mean absolute error was 0.72 eV (21% of the mean size) in ωB97M-V, 0.85 (25%) in ωB97M(2) and 0.32 (9.4%) in CCSD(T). On the 3 that burn ligands, the mean absolute error was 1.68 eV (2.7% of the mean size) in ωB97M-V, 1.68 (2.7%) in ωB97M(2) and 0.32 (2.1%) in CCSD(T) (on the 1 that gave a value). No scored case had Rh or Ir. The double hybrid ωB97M(2) can break down on Ni and Co complexes: it gives 4.0 eV for Ni(CO)4 → Ni + 4 CO, over twice CCSD(T)'s 1.9. No scored case had Co.", "enthalpy_at_25_°C_eV": {"ωB97M-V": 17.79, "ωB97M(2)": 16.72}}}, "doses": [{"dose": "Ni(iPr-dad)2", "sum": "Ni(iPr-dad)2(g) → Ni(s) + 4 CCHNCC* + 14 H2(g)", "steps": [{"step": "Ni(iPr-dad)2(g) → Ni(iPr-dad)2*", "rev-vdW-DF2": [-2.99, 0.0, 3.6, 3.6, 3.6], "r²SCAN+rVV10": [-3.67, 0.0, 3.6, 3.6, 3.6], "optB88-vdW": [-3.04, 0.0, 3.6, 3.6, 3.6], "RPBE": [1.14, 1.14, -17.4, -15.3, -13.7]}, {"step": "Ni(iPr-dad)2* → Ni(CH3CH(CH3)NCHCHNC(CH3)CH3)(iPr-dad)* + H*", "rev-vdW-DF2": [-0.85, 0.75, 7.4, 8.5, 9.3], "r²SCAN+rVV10": [-0.99, 0.53, 9.7, 10.5, 11.0], "optB88-vdW": [-0.72, 0.81, 6.8, 8.0, 8.9], "RPBE": [-0.58, 0.92, 5.6, 7.1, 8.1], "bonds_at_the_saddle": "C–H 1.44 Å", "log10_prefactor": 15.1}, {"step": "Ni(CH3CH(CH3)NCHCHNC(CH3)CH3)(iPr-dad)* → Ni(iPr-dad)* + CH3CH(CH3)NCHCHNC(CH3)CH3*", "rev-vdW-DF2": [-0.05, 1.17, 0.6, 2.8, 4.3], "r²SCAN+rVV10": [0.11, 1.28, -0.6, 1.8, 3.5], "optB88-vdW": [-0.07, 1.09, 1.4, 3.4, 4.9], "RPBE": [-0.7, 1.0, 2.4, 4.3, 5.6], "bonds_at_the_saddle": "Ni–N 2.72 Å", "log10_prefactor": 13.0}, {"step": "Ni(iPr-dad)* → Ni(CH3CH(CH3)NCHCHNC(CH3)CH3)* + H*", "rev-vdW-DF2": [-0.03, 0.56, 8.7, 9.5, 10.0], "r²SCAN+rVV10": [-0.18, 0.53, 9.0, 9.7, 10.3], "optB88-vdW": [0.06, 0.64, 7.8, 8.8, 9.4], "RPBE": [0.08, 0.83, 5.9, 7.1, 8.0], "bonds_at_the_saddle": "C–H 1.60 Å", "log10_prefactor": 14.4}, {"step": "Ni(CH3CH(CH3)NCHCHNC(CH3)CH3)* → Ni* + CH3CH(CH3)NCHCHNC(CH3)CH3*", "note": "Its top is the highest of several saddles.", "rev-vdW-DF2": [0.25, 0.75, 3.7, 5.1, 6.0], "r²SCAN+rVV10": [0.34, 0.92, 1.9, 3.6, 4.7], "optB88-vdW": [0.26, 0.77, 3.5, 4.9, 5.8], "RPBE": [0.25, 1.11, -0.1, 1.9, 3.3], "bonds_at_the_saddle": "Ni–N 2.78 Å", "log10_prefactor": 11.6}, {"step": "CH3CH(CH3)NCHCHNC(CH3)CH3* → CH3CH(CH3)NCHCNC(CH3)CH3* + H*", "times": "2", "rev-vdW-DF2": [-0.22, 0.41, 10.3, 10.8, 11.2], "r²SCAN+rVV10": [-0.22, 0.44, 9.9, 10.6, 11.0], "optB88-vdW": [-0.17, 0.49, 9.4, 10.1, 10.6], "RPBE": [-0.21, 0.43, 10.0, 10.6, 11.0], "bonds_at_the_saddle": "C–H 1.64 Å", "log10_prefactor": 14.4}, {"step": "CH3CH(CH3)NCHCNC(CH3)CH3* → CH3CH(CH3)NCHCNC(CH2)CH3* + H*", "times": "2", "rev-vdW-DF2": [0.05, 0.81, 5.0, 6.2, 7.1], "r²SCAN+rVV10": [0.0, 0.81, 5.0, 6.2, 7.0], "optB88-vdW": [0.2, 0.92, 3.8, 5.2, 6.2], "RPBE": [0.59, 1.24, 0.4, 2.4, 3.9], "bonds_at_the_saddle": "C–H 1.42 Å", "log10_prefactor": 13.3}, {"step": "CH3CH(CH3)NCHCNC(CH2)CH3* → CH3CH(CH3)NCHCNC(CH2)CH2* + H*", "times": "2", "rev-vdW-DF2": [-0.13, 0.54, 8.2, 9.0, 9.5], "r²SCAN+rVV10": [-0.1, 0.6, 7.6, 8.5, 9.1], "optB88-vdW": [-0.12, 0.58, 7.8, 8.6, 9.3], "RPBE": [0.02, 0.66, 6.9, 7.9, 8.7], "bonds_at_the_saddle": "C–H 1.44 Å", "log10_prefactor": 13.7}, {"step": "CH3CH(CH3)NCHCNC(CH2)CH2* → CH3CH(CH2)NCHCNC(CH2)CH2* + H*", "times": "2", "rev-vdW-DF2": [0.15, 0.79, 5.8, 6.9, 7.8], "r²SCAN+rVV10": [0.02, 0.78, 5.9, 7.1, 7.9], "optB88-vdW": [0.26, 0.89, 4.7, 6.1, 7.1], "RPBE": [0.53, 1.08, 2.7, 4.4, 5.6], "bonds_at_the_saddle": "C–H 1.59 Å", "log10_prefactor": 13.9}, {"step": "CH3CH(CH2)NCHCNC(CH2)CH2* → CH3CH(CH)NCHCNC(CH2)CH2* + H*", "times": "2", "rev-vdW-DF2": [-0.18, 0.42, 9.9, 10.5, 11.0], "r²SCAN+rVV10": [-0.12, 0.44, 9.8, 10.4, 10.9], "optB88-vdW": [-0.11, 0.5, 9.1, 9.8, 10.4], "RPBE": [-0.08, 0.5, 9.1, 9.8, 10.4], "bonds_at_the_saddle": "C–H 1.68 Å", "log10_prefactor": 14.3}, {"step": "CH3CH(CH)NCHCNC(CH2)CH2* → CH3CH(C)NCHCNC(CH2)CH2* + H*", "times": "2", "rev-vdW-DF2": [-0.14, 0.58, 8.1, 9.0, 9.6], "r²SCAN+rVV10": [0.04, 0.78, 6.0, 7.2, 8.1], "optB88-vdW": [-0.13, 0.63, 7.6, 8.6, 9.2], "RPBE": [-0.16, 0.59, 8.1, 9.0, 9.6], "bonds_at_the_saddle": "C–H 1.49 Å", "log10_prefactor": 14.1}, {"step": "CH3CH(C)NCHCNC(CH2)CH2* → CH3CH(C)NCHCNC(CH)CH2* + H*", "times": "2", "rev-vdW-DF2": [0.43, 1.08, 3.6, 5.4, 6.6], "r²SCAN+rVV10": [0.51, 1.2, 2.4, 4.3, 5.7], "optB88-vdW": [0.57, 1.23, 2.0, 4.0, 5.5], "RPBE": [0.61, 1.3, 1.3, 3.5, 5.0], "bonds_at_the_saddle": "C–H 1.83 Å", "log10_prefactor": 14.9}, {"step": "CH3CH(C)NCHCNC(CH)CH2* → CH3CH(C)NCHCNCCH2* + CH*", "times": "2", "rev-vdW-DF2": [0.21, 0.43, 8.5, 9.3, 9.8], "r²SCAN+rVV10": [0.34, 0.48, 8.0, 8.9, 9.5], "optB88-vdW": [0.14, 0.44, 8.4, 9.2, 9.8], "RPBE": [0.12, 0.43, 8.5, 9.3, 9.8], "bonds_at_the_saddle": "C–C 1.93 Å", "log10_prefactor": 13.1}, {"step": "CH3CH(C)NCHCNCCH2* → CH3CH(C)NCHCNCCH* + H*", "times": "2", "rev-vdW-DF2": [-0.12, 0.64, 7.6, 8.6, 9.3], "r²SCAN+rVV10": [-0.1, 0.65, 7.5, 8.6, 9.3], "optB88-vdW": [-0.12, 0.66, 7.3, 8.4, 9.2], "RPBE": [-0.18, 0.57, 8.3, 9.2, 9.9], "bonds_at_the_saddle": "C–H 1.65 Å", "log10_prefactor": 14.3}, {"step": "CH3CH(C)NCHCNCCH* → CH3CH(C)NCHCNC* + CH*", "times": "2", "rev-vdW-DF2": [-0.23, 0.86, 3.8, 5.3, 6.4], "r²SCAN+rVV10": [-0.18, 0.9, 3.4, 5.0, 6.1], "optB88-vdW": [-0.17, 0.87, 3.7, 5.2, 6.3], "RPBE": [-0.11, 0.86, 3.8, 5.3, 6.4], "bonds_at_the_saddle": "C–C 2.08 Å", "log10_prefactor": 12.9}, {"step": "CH3CH(C)NCHCNC* → CH3CH(C)NCHC* + CN*", "times": "2", "rev-vdW-DF2": [-0.28, 0.64, 6.8, 8.0, 8.8], "r²SCAN+rVV10": [-0.4, 0.6, 7.3, 8.4, 9.1], "optB88-vdW": [-0.3, 0.61, 7.1, 8.2, 9.0], "RPBE": [-0.54, 0.57, 7.6, 8.6, 9.3], "bonds_at_the_saddle": "N–C 1.89 Å", "log10_prefactor": 13.6}, {"step": "CH3CH(C)NCHC* → CH3C(C)NCHC* + H*", "times": "2", "rev-vdW-DF2": [-0.48, 0.55, 8.9, 9.7, 10.3], "r²SCAN+rVV10": [-0.54, 0.48, 9.6, 10.2, 10.7], "optB88-vdW": [-0.44, 0.62, 8.2, 9.1, 9.7], "RPBE": [-0.44, 0.72, 7.1, 8.2, 8.9], "bonds_at_the_saddle": "C–H 1.52 Å", "log10_prefactor": 14.5}, {"step": "CH3C(C)NCHC* → CH2C(C)NCHC* + H*", "times": "2", "rev-vdW-DF2": [0.56, 1.25, 0.3, 2.3, 3.8], "r²SCAN+rVV10": [0.56, 1.39, -1.2, 1.1, 2.7], "optB88-vdW": [0.71, 1.37, -1.0, 1.3, 2.9], "RPBE": [1.1, 1.68, -4.4, -1.5, 0.5], "bonds_at_the_saddle": "C–H 1.56 Å", "log10_prefactor": 13.3}, {"step": "CH2C(C)NCHC* → CHC(C)NCHC* + H*", "times": "2", "rev-vdW-DF2": [0.08, 0.65, 7.5, 8.5, 9.3], "r²SCAN+rVV10": [0.18, 0.73, 6.7, 7.9, 8.7], "optB88-vdW": [0.12, 0.7, 7.0, 8.1, 8.9], "RPBE": [0.17, 0.75, 6.5, 7.7, 8.6], "bonds_at_the_saddle": "C–H 1.78 Å", "log10_prefactor": 14.3}, {"step": "CHC(C)NCHC* → CCHNCC* + CH*", "times": "2", "rev-vdW-DF2": [-0.17, 0.68, 6.4, 7.6, 8.5], "r²SCAN+rVV10": [-0.18, 0.71, 6.0, 7.3, 8.2], "optB88-vdW": [-0.21, 0.69, 6.3, 7.5, 8.4], "RPBE": [-0.27, 0.69, 6.3, 7.5, 8.4], "bonds_at_the_saddle": "C–C 1.94 Å", "log10_prefactor": 13.6}, {"step": "CH* → C* + H*", "times": "2", "rev-vdW-DF2": [0.43, 1.3, 0.7, 3.0, 4.5], "r²SCAN+rVV10": [0.42, 1.27, 1.0, 3.2, 4.7], "optB88-vdW": [0.48, 1.36, 0.1, 2.5, 4.1], "RPBE": [0.58, 1.43, -0.7, 1.8, 3.5], "bonds_at_the_saddle": "C–H 1.73 Å", "log10_prefactor": 14.4}, {"step": "2 CH* → C2H2*", "times": "2", "rev-vdW-DF2": [-0.32, 0.75, 5.0, 6.5, 7.4], "r²SCAN+rVV10": [-0.52, 0.66, 6.0, 7.3, 8.1], "optB88-vdW": [-0.28, 0.78, 4.6, 6.1, 7.2], "RPBE": [-0.31, 0.78, 4.7, 6.2, 7.2], "bonds_at_the_saddle": "C–C 1.90 Å", "log10_prefactor": 13.0}, {"step": "C2H2* → CHC* + H*", "times": "2", "rev-vdW-DF2": [0.31, 1.13, 2.9, 4.8, 6.1], "r²SCAN+rVV10": [0.29, 1.13, 2.9, 4.8, 6.2], "optB88-vdW": [0.34, 1.17, 2.4, 4.4, 5.8], "RPBE": [0.39, 1.24, 1.7, 3.9, 5.3], "bonds_at_the_saddle": "C–H 1.77 Å", "log10_prefactor": 14.7}, {"step": "CHC* + CN* → CCHNC*", "times": "2", "rev-vdW-DF2": [0.03, 1.16, 0.7, 2.8, 4.4], "r²SCAN+rVV10": [0.44, 1.38, -1.6, 0.9, 2.7], "optB88-vdW": [-0.02, 1.08, 1.6, 3.6, 5.0], "RPBE": [-0.2, 1.06, 1.8, 3.8, 5.2], "bonds_at_the_saddle": "C–N 2.03 Å", "log10_prefactor": 13.0}, {"step": "CCHNC* + C* → CCHNCC*", "times": "2", "rev-vdW-DF2": [-0.31, 1.0, 2.5, 4.4, 5.7], "r²SCAN+rVV10": [-0.44, 0.93, 3.3, 5.0, 6.2], "optB88-vdW": [-0.34, 1.03, 2.2, 4.1, 5.5], "RPBE": [-0.43, 1.0, 2.6, 4.4, 5.7], "bonds_at_the_saddle": "C–C 1.98 Å", "log10_prefactor": 13.2}, {"step": "2 H* → H2*, with no saddle by assumption", "times": "14", "note": "Many starts of H2* fell apart as they relaxed on the learned potential PET-MAD, so the simulation lets it split and rejoin with no saddle, beside any path that has one. DFT didn't test that.", "reaction_energy_eV": {"rev-vdW-DF2": 0.82, "r²SCAN+rVV10": 0.85, "optB88-vdW": 0.79, "RPBE": 0.76}}, {"step": "H2* → H2(g)", "times": "14", "rev-vdW-DF2": [0.26, 0.26, 11.8, 12.2, 12.4], "r²SCAN+rVV10": [0.35, 0.35, 10.9, 11.4, 11.7], "optB88-vdW": [0.2, 0.2, 12.5, 12.7, 12.9], "RPBE": [0.0, 0.0, 13.0, 13.1, 13.1], "log10_prefactor": 14.4}, {"step": "Ni* → Ni(s)", "reaction_energy_eV": {"rev-vdW-DF2": -1.17, "r²SCAN+rVV10": -1.26, "optB88-vdW": -1.11, "RPBE": -1.05}}]}, {"dose": "N2H4", "sum": "4 CCHNCC* + 6 N2H4(g) → 16 HCN(g) + 6 H2(g)", "steps": [{"step": "CCHNCC* → CCHNC* + C*", "times": "4", "rev-vdW-DF2": [0.31, 1.31, -0.9, 1.5, 3.2], "r²SCAN+rVV10": [0.44, 1.37, -1.5, 1.0, 2.7], "optB88-vdW": [0.34, 1.37, -1.6, 0.9, 2.7], "RPBE": [0.43, 1.43, -2.2, 0.4, 2.3], "bonds_at_the_saddle": "C–C 1.98 Å", "log10_prefactor": 13.0}, {"step": "CCHNC* → CHC* + CN*", "times": "4", "rev-vdW-DF2": [-0.03, 1.13, 2.2, 4.2, 5.7], "r²SCAN+rVV10": [-0.44, 0.94, 4.2, 5.9, 7.1], "optB88-vdW": [0.02, 1.1, 2.6, 4.5, 5.9], "RPBE": [0.2, 1.25, 0.9, 3.2, 4.8], "bonds_at_the_saddle": "C–N 2.03 Å", "log10_prefactor": 14.2}, {"step": "N2H4(g) → N2H4*", "times": "6", "rev-vdW-DF2": [-1.29, 0.0, 5.2, 5.1, 5.1], "r²SCAN+rVV10": [-1.46, 0.0, 5.2, 5.1, 5.1], "optB88-vdW": [-1.28, 0.0, 5.2, 5.1, 5.1], "RPBE": [-0.39, 0.0, 4.5, 4.0, 3.7]}, {"step": "N2H4* → 2 NH2*", "times": "6", "rev-vdW-DF2": [-1.44, 0.54, 9.0, 9.8, 10.4], "r²SCAN+rVV10": [-1.59, 0.63, 8.0, 9.0, 9.7], "optB88-vdW": [-1.46, 0.48, 9.6, 10.3, 10.9], "RPBE": [-1.36, 0.51, 9.3, 10.1, 10.7], "bonds_at_the_saddle": "N–N 2.11 Å", "log10_prefactor": 14.5}, {"step": "NH2* → NH* + H*", "times": "12", "rev-vdW-DF2": [-0.38, 0.74, 7.2, 8.2, 9.0], "r²SCAN+rVV10": [-0.31, 0.8, 6.5, 7.7, 8.5], "optB88-vdW": [-0.32, 0.82, 6.3, 7.5, 8.3], "RPBE": [-0.23, 0.87, 5.7, 7.0, 8.0], "bonds_at_the_saddle": "N–H 1.36 Å", "log10_prefactor": 14.7}, {"step": "NH* → H* + N*", "times": "12", "rev-vdW-DF2": [0.29, 1.37, 0.8, 3.1, 4.7], "r²SCAN+rVV10": [0.36, 1.47, -0.3, 2.2, 3.9], "optB88-vdW": [0.32, 1.43, 0.2, 2.6, 4.3], "RPBE": [0.35, 1.4, 0.5, 2.8, 4.4], "bonds_at_the_saddle": "N–H 1.39 Å", "log10_prefactor": 15.1}, {"step": "CHC* + H* → C2H2*", "times": "4", "rev-vdW-DF2": [-0.31, 0.82, 5.1, 6.6, 7.7], "r²SCAN+rVV10": [-0.29, 0.84, 4.9, 6.5, 7.6], "optB88-vdW": [-0.34, 0.83, 4.9, 6.5, 7.6], "RPBE": [-0.39, 0.85, 4.8, 6.3, 7.5], "bonds_at_the_saddle": "C–H 1.77 Å", "log10_prefactor": 13.8}, {"step": "C2H2* → 2 CH*", "times": "4", "rev-vdW-DF2": [0.32, 1.07, 2.0, 4.0, 5.3], "r²SCAN+rVV10": [0.52, 1.18, 0.8, 2.9, 4.4], "optB88-vdW": [0.28, 1.07, 2.0, 4.0, 5.3], "RPBE": [0.31, 1.09, 1.8, 3.8, 5.2], "bonds_at_the_saddle": "C–C 1.90 Å", "log10_prefactor": 13.3}, {"step": "CN* + H* → HCN*", "times": "4", "rev-vdW-DF2": [-0.07, 1.0, 3.3, 5.2, 6.5], "r²SCAN+rVV10": [0.06, 1.1, 2.3, 4.3, 5.7], "optB88-vdW": [-0.07, 1.02, 3.1, 5.0, 6.3], "RPBE": [-0.09, 1.0, 3.3, 5.2, 6.5], "bonds_at_the_saddle": "C–H 1.66 Å", "log10_prefactor": 13.9}, {"step": "C* + H* → CH*", "times": "4", "rev-vdW-DF2": [-0.43, 0.87, 4.6, 6.2, 7.3], "r²SCAN+rVV10": [-0.42, 0.85, 4.8, 6.3, 7.5], "optB88-vdW": [-0.48, 0.88, 4.5, 6.1, 7.3], "RPBE": [-0.58, 0.85, 4.7, 6.3, 7.4], "bonds_at_the_saddle": "C–H 1.73 Å", "log10_prefactor": 13.8}, {"step": "CH* + N* → HCN*", "times": "12", "rev-vdW-DF2": [-0.06, 1.17, 0.8, 3.0, 4.5], "r²SCAN+rVV10": [-0.3, 1.12, 1.3, 3.4, 4.9], "optB88-vdW": [-0.04, 1.19, 0.6, 2.8, 4.4], "RPBE": [-0.07, 1.19, 0.6, 2.9, 4.4], "bonds_at_the_saddle": "C–N 1.84 Å", "log10_prefactor": 13.3}, {"step": "HCN* → HCN(g)", "times": "16", "rev-vdW-DF2": [1.7, 1.7, -0.9, 2.2, 4.3], "r²SCAN+rVV10": [1.92, 1.92, -3.2, 0.3, 2.7], "optB88-vdW": [1.55, 1.55, 0.7, 3.5, 5.4], "RPBE": [0.83, 0.83, 8.3, 9.8, 10.8], "log10_prefactor": 17.1}, {"step": "2 H* → H2*, with no saddle by assumption", "times": "6", "values": "as above"}, {"step": "H2* → H2(g)", "times": "6", "values": "as above"}]}]}, "competing_reactions": {"fastest_steps_of_each_reactant_and_ligand": {"Ni(iPr-dad)2*": [{"step": "Ni(iPr-dad)2* → Ni(CH3CH(CH3)NCHCHNC(CH3)CH3)(iPr-dad)* + H*", "values": "as above"}, {"step": "Ni(iPr-dad)2* → Ni(iPr-dad)* + iPr-dad*", "note": "Its top is the highest of several saddles.", "rev-vdW-DF2": [-0.73, 1.77, -3.8, -0.5, 1.8], "r²SCAN+rVV10": [-0.8, 1.74, -3.4, -0.2, 2.0], "optB88-vdW": [-0.66, 1.66, -2.6, 0.4, 2.6], "RPBE": [-1.09, 1.22, 2.1, 4.3, 5.9], "bonds_at_the_saddle": "Ni–N 2.81 Å", "log10_prefactor": 15.1}, {"step": "Ni(iPr-dad)2* → Ni(iPr-dad)2(g)", "rev-vdW-DF2": [2.99, 2.99, -9.9, -4.3, -0.5], "r²SCAN+rVV10": [3.67, 3.67, -17.2, -10.4, -5.6], "optB88-vdW": [3.04, 3.04, -10.5, -4.8, -0.8], "RPBE": [-1.14, 0.0, 13.0, 13.1, 13.1], "log10_prefactor": 21.9}], "N2H4*": [{"step": "N2H4* → 2 NH2*", "values": "as above"}, {"step": "N2H4* → NH2NH* + H*", "rev-vdW-DF2": [-0.51, 0.92, 6.0, 7.3, 8.2], "r²SCAN+rVV10": [-0.64, 1.0, 5.1, 6.6, 7.6], "optB88-vdW": [-0.47, 0.96, 5.5, 6.9, 7.9], "RPBE": [-0.36, 0.99, 5.2, 6.6, 7.7], "bonds_at_the_saddle": "N–H 1.57 Å", "log10_prefactor": 15.4}, {"step": "N2H4* → N2H4(g)", "rev-vdW-DF2": [1.29, 1.29, 4.2, 6.4, 7.9], "r²SCAN+rVV10": [1.46, 1.46, 2.3, 4.8, 6.6], "optB88-vdW": [1.28, 1.28, 4.3, 6.5, 8.0], "RPBE": [0.39, 0.39, 13.0, 13.1, 13.1], "log10_prefactor": 17.7}], "iPr-dad*": [{"step": "iPr-dad* → 2 CH3CH(CH3)NCH*", "rev-vdW-DF2": [-0.11, 0.45, 8.7, 9.5, 10.1], "r²SCAN+rVV10": [0.08, 0.59, 7.3, 8.3, 9.1], "optB88-vdW": [-0.09, 0.51, 8.2, 9.1, 9.7], "RPBE": [-0.33, 0.44, 8.9, 9.6, 10.2], "bonds_at_the_saddle": "C–C 1.88 Å", "log10_prefactor": 13.5}, {"step": "iPr-dad* → CH3CH(CH3)NCHCHNC(CH3)CH3* + H*", "rev-vdW-DF2": [-0.17, 0.73, 6.7, 7.8, 8.5], "r²SCAN+rVV10": [-0.09, 0.8, 5.9, 7.2, 8.0], "optB88-vdW": [-0.14, 0.82, 5.7, 7.0, 7.8], "RPBE": [-0.19, 0.98, 4.0, 5.6, 6.7], "bonds_at_the_saddle": "C–H 1.54 Å", "log10_prefactor": 14.2}, {"step": "iPr-dad* → iPr-dad(g)", "rev-vdW-DF2": [2.66, 2.66, -8.1, -3.2, 0.2], "r²SCAN+rVV10": [3.2, 3.2, -13.8, -8.0, -3.9], "optB88-vdW": [2.65, 2.65, -7.9, -3.1, 0.3], "RPBE": [0.09, 0.09, 13.0, 13.1, 13.1], "log10_prefactor": 20.2}]}, "the_precursor_alone": {"about": "One dose and purge of the precursor on the clean face at 400 °C, in rev-vdW-DF2's simulation.", "gases_given_off_less_taken_up_per_nm2": {"H2(g)": 15, "HCN(g)": 1.8, "Ni(iPr-dad)2(g)": -1.1}, "left_on_each_nm2": {"CCHNCC*": 2.8, "CHCC*": 1.6, "C2*": 0.31}, "one_of_its_routes": "Ni(iPr-dad)2(g) → Ni(s) + 2 CCHNCC* + 2 HCN(g) + 2 CHCC* + 13 H2(g)", "steps": [{"step": "Ni(iPr-dad)2(g) → Ni(iPr-dad)2*", "values": "as above"}, {"step": "Ni(iPr-dad)2* → Ni(CH3CH(CH3)NCHCHNC(CH3)CH3)(iPr-dad)* + H*", "values": "as above"}, {"step": "Ni(CH3CH(CH3)NCHCHNC(CH3)CH3)(iPr-dad)* → Ni(iPr-dad)* + CH3CH(CH3)NCHCHNC(CH3)CH3*", "values": "as above"}, {"step": "Ni(iPr-dad)* → Ni(CH3CH(CH3)NCHCHNC(CH3)CH3)* + H*", "values": "as above"}, {"step": "Ni(CH3CH(CH3)NCHCHNC(CH3)CH3)* → Ni* + CH3CH(CH3)NCHCHNC(CH3)CH3*", "values": "as above"}, {"step": "CH3CH(CH3)NCHCHNC(CH3)CH3* → CH3CH(CH3)NCHCNC(CH3)CH3* + H*", "times": "2", "values": "as above"}, {"step": "CH3CH(CH3)NCHCNC(CH3)CH3* → CH3CH(CH3)NCHCNC(CH2)CH3* + H*", "times": "2", "values": "as above"}, {"step": "CH3CH(CH3)NCHCNC(CH2)CH3* → CH3CH(CH3)NCHCNC(CH2)CH2* + H*", "times": "2", "values": "as above"}, {"step": "CH3CH(CH3)NCHCNC(CH2)CH2* → CH3CH(CH2)NCHCNC(CH2)CH2* + H*", "times": "2", "values": "as above"}, {"step": "CH3CH(CH2)NCHCNC(CH2)CH2* → CH3CH(CH)NCHCNC(CH2)CH2* + H*", "times": "2", "values": "as above"}, {"step": "CH3CH(CH)NCHCNC(CH2)CH2* → CH3CH(C)NCHCNC(CH2)CH2* + H*", "times": "2", "values": "as above"}, {"step": "CH3CH(C)NCHCNC(CH2)CH2* → CH3CH(C)NCHCNC(CH)CH2* + H*", "times": "2", "values": "as above"}, {"step": "CH3CH(C)NCHCNC(CH)CH2* → CH3CH(C)NCHCNCCH2* + CH*", "times": "2", "values": "as above"}, {"step": "CH3CH(C)NCHCNCCH2* → CH3CH(C)NCHCNCCH* + H*", "times": "2", "values": "as above"}, {"step": "CH3CH(C)NCHCNCCH* → CH3CH(C)NCHCNC* + CH*", "times": "2", "values": "as above"}, {"step": "CH3CH(C)NCHCNC* → CH3CH(C)NCHC* + CN*", "times": "2", "values": "as above"}, {"step": "CH3CH(C)NCHC* → CH3C(C)NCHC* + H*", "times": "2", "values": "as above"}, {"step": "CH3C(C)NCHC* → CH2C(C)NCHC* + H*", "times": "2", "values": "as above"}, {"step": "CH2C(C)NCHC* → CHC(C)NCHC* + H*", "times": "2", "values": "as above"}, {"step": "CHC(C)NCHC* → CCHNCC* + CH*", "times": "2", "values": "as above"}, {"step": "2 CH* → C2H2*", "times": "2", "values": "as above"}, {"step": "C2H2* → CHC* + H*", "times": "2", "values": "as above"}, {"step": "CHC* → C2* + H*", "times": "2", "rev-vdW-DF2": [0.51, 1.3, 1.0, 3.1, 4.7], "r²SCAN+rVV10": [0.42, 1.28, 1.2, 3.3, 4.8], "optB88-vdW": [0.53, 1.35, 0.4, 2.6, 4.2], "RPBE": [0.57, 1.35, 0.4, 2.7, 4.3], "bonds_at_the_saddle": "C–H 1.46 Å", "log10_prefactor": 14.5}, {"step": "CN* + H* → HCN*", "times": "2", "values": "as above"}, {"step": "HCN* → HCN(g)", "times": "2", "values": "as above"}, {"step": "C2* + CH* → CHCC*", "times": "2", "rev-vdW-DF2": [-0.22, 0.92, 3.3, 5.0, 6.2], "r²SCAN+rVV10": [-0.19, 1.01, 2.4, 4.3, 5.6], "optB88-vdW": [-0.23, 0.95, 3.0, 4.8, 6.0], "RPBE": [-0.25, 0.96, 2.9, 4.7, 5.9], "bonds_at_the_saddle": "C–C 1.94 Å", "log10_prefactor": 13.1}, {"step": "2 H* → H2*, with no saddle by assumption", "times": "13", "values": "as above"}, {"step": "H2* → H2(g)", "times": "13", "values": "as above"}, {"step": "Ni* → Ni(s)", "values": "as above"}]}, "by_thermodynamics": {"about": "Each reactant's most favourable overall reaction by itself or with the film, whatever its rate, among the calculated solids and this network's gases, by rev-vdW-DF2's free energy at 300 °C.", "Ni(iPr-dad)2": {"reaction": "Ni(iPr-dad)2(g) → Ni(s) + 8 C(s) + 2 N2(g) + 8 CH4(g)", "electronic energy, and free energy at 200, 300 and 400 °C with each gas at 1 bar, in eV": {"rev-vdW-DF2": [-4.5, -11.27, -12.51, -13.73], "r²SCAN+rVV10": [-4.63, -11.39, -12.64, -13.86], "optB88-vdW": [-4.61, -11.37, -12.62, -13.84], "RPBE": [-6.03, -12.8, -14.04, -15.27]}, "agreement": "The functionals agree on the sign at 300 °C, where they differ by up to 1.53 eV, or 12% of its mean size."}, "N2H4": {"reaction": "N2H4(g) → 2 H2(g) + N2(g)", "electronic energy, and free energy at 200, 300 and 400 °C with each gas at 1 bar, in eV": {"rev-vdW-DF2": [-0.21, -1.88, -2.13, -2.38], "r²SCAN+rVV10": [-0.06, -1.73, -1.98, -2.23], "optB88-vdW": [-0.34, -2.0, -2.25, -2.51], "RPBE": [-0.4, -2.07, -2.32, -2.57]}, "agreement": "The functionals agree on the sign at 300 °C, where they differ by up to 0.34 eV, or 16% of its mean size."}}, "decomposition_in_the_gas": {"method": "Single points in Gaussian bases in our DFT code, on PBE0-D3(BJ) structures, for the single steps that a search with the learned potential OrbMol-v2 found likeliest. Saddles have transition-state theory's rates, and bonds that break without one a ceiling, from rejoining at every collision. The rates are for 10 Pa of the vapour in 100 Pa of N2, and are forward ones alone, so less is lost where the products rejoin. Surfaces, chains and routes of several steps aren't counted, and can be far faster. Against 5 measured rates of silanes' and aluminium alkyls' eliminations at high pressure, the rates were off by a mean factor of 18.1 in ωB97M-V, 19.8 in PBE0-D3(BJ) and 86.0 in r²SCAN-D4. As free-energy barriers, in ωB97M-V, 8 differences between them of over 0.2 eV (0.68 on average) were 29% off, and 100% had the right sign. So ωB97M-V missed our pass mark (tenfold, with differences under 50% off and 85% right in sign). No transition metal's rate was checked, nor the slowing at low pressure. These rates aren't in the simulation.", "Ni(iPr-dad)2": {"fastest_at_400_°C": "Ni(iPr-dad)2 → Ni(iPr-dad) + iPr-dad", "doubts": ["Some of these results are doubtful; see the notes after them."], "log10 of a ceiling on the calculated channels' forward rate per second at 200, 300 and 400 °C": {"ωB97M-V": [-4.8, -0.2, 3.0], "PBE0-D3(BJ)": [-4.6, -0.4, 2.6], "r²SCAN-D4": [-3.1, 0.8, 3.5], "ωB97M(2)": [-3.0, 1.3, 4.3]}, "notes_on_the_results": {"doubts": ["The fastest channel, Ni(iPr-dad)2 → Ni(iPr-dad) + iPr-dad, needs a change of spin, so its real rate may be lower by many powers of ten."]}}, "N2H4": {"fastest_at_400_°C": "N2H4 → 2 NH2", "doubts": ["The total lacks N2H4 → NHNH + H2, which has no rate but may be faster."], "log10 of a ceiling on the calculated channels' forward rate per second at 200, 300 and 400 °C": {"ωB97M-V": [-16.7, -11.6, -8.0], "PBE0-D3(BJ)": [-16.1, -11.1, -7.6], "r²SCAN-D4": [-13.5, -9.0, -5.9], "ωB97M(2)": [-16.8, -11.7, -8.1], "CCSD(T)": [-15.6, -10.7, -7.3]}}}}, "simulated_growth": {"about": "Simulated every 25 °C. Growth is the metal's atoms a nm² in the last cycle, and counts from 0.15. It's unlimited, as in chemical vapour deposition, if it's over 30 or if a dose of the precursor by itself still deposits over a quarter as much after 200 to 1,900 s of it, on the shared steps, which lack any traps or routes that this cycle's add. That deposit may then still be changing, by tenfold or more. What one reactant deposits otherwise is named at about that share, and etching is a net loss of the metal. Such rates assume an endless supply of gas. Self-limited growth needn't be saturated, since the cycle may clear the residues that stop a reactant by itself. A window is where growth is self-limited, the metal's share of the deposit is within 9 at.% of the film's, the precursor doesn't go on depositing with its residues, and no foreign solid is named. One is named only if it's favoured at the end of every dose (in unlimited growth, of the precursor's), among the elements and the incomplete set of compounds, nearly all binary, that were calculated. The face also has to hold over one atom a nm² of each of its foreign elements, even if only in whole ligands, so a solid may be favoured within a window too. Of several, the one that gains most for each of its atoms is named, though another may be more stable. Where the cycles swing, and no solid passes that test in all of them, one that passes it in over half of them is named. All four functionals put every checked deposition from a halide, a carbonyl or RuO4 too far uphill, by about half of its enthalpy's mean size, so a lack of growth, or etching, may be false even where they agree.", "doubt": "The precursor's carbon has no sink in the model's main runs, so any that stays shuts the face, and limits the growth by assumption. A lack of deposition by the precursor alone, or a window's upper end, is therefore no sign that it's stable. In the other limit, if its carbon can also become graphite with no barrier, which may be too easy, the precursor alone first goes on depositing at 200 °C in rev-vdW-DF2. Only bare C atoms and chains become graphite, so any other fragments can jam the face, and delay that by over 100 K. At 200 °C in rev-vdW-DF2 the cycles don't settle, but swing, and their mean is given. Such swings need the model's uniform layer, and may not be real. Near or below the simulated amounts of N*, DFT's layers rebuild the face or react, so their saturation is unsure, and a real face may go on reacting.", "rev-vdW-DF2": {"outcomes": {"50 to 175 °C": "no growth of Ni, with solid C favoured", "200 to 250 °C": "self-limited growth, with solid C favoured", "275 °C": "self-limited growth, with solid Ni3N (which is unstable to its elements at 300 °C, and so stands for an impure film) favoured", "300 to 650 °C": "self-limited growth"}, "°C": [100, 150, 200, 250, 300, 350, 400], "Ni in a cycle": [0, 0.0051, 0.17, 1.2, 1.1, 1.1, 1.2], "Ni from the precursor alone, with no sink for its carbon": [0.0089, 0, 0, 0, 0, 0, 0], "Ni from the precursor alone, if its residues can form solids, and its carbon graphite, with no barrier": [0.0089, 0, 0.21, 1.9, 13, 130, 950], "where_the_layer_swings_from_cycle_to_cycle_so_that_the_last_ones'_mean_is_given": "200 °C", "C left in broken ligands by its first dose": [8.4, 13, 18, 17, 17, 17, 16], "at_175_°C_where_the_cycles_give_no_growth": {"left_on_each_nm2": {"N*": 9.4, "CCHNCC*": 4.0, "CN*": 0.23, "CCHNC*": 0.17}, "most_limiting_step": "HCN* → HCN(g), in the dose and purge of N2H4. Its barrier on the bare face is 1.70 eV. Made ten times faster both ways, it raises the growth a few cycles later from 0.048 to 0.1, the most of 41 tried that pile up no residue. Over the last 20 of 200 more cycles the mean growth is 0.1 with that haste, and 0.048 without."}}, "r²SCAN+rVV10": {"outcomes": {"50 to 200 °C": "no growth of Ni, with solid C favoured", "225 to 275 °C": "self-limited growth, with solid C favoured", "300 to 650 °C": "self-limited growth"}, "°C": [100, 150, 200, 250, 300, 350, 400], "Ni in a cycle": [0, 0, 0.1, 1.2, 1.4, 1.3, 1.2], "Ni from the precursor alone, with no sink for its carbon": [0, 0.013, 0, 0, 0, 0, 0], "Ni from the precursor alone, if its residues can form solids, and its carbon graphite, with no barrier": [0, 0.02, 0.08, 1.8, 4.5, 33, 230], "C left in broken ligands by its first dose": [8.3, 8.6, 14, 18, 18, 17, 16], "at_200_°C_where_the_cycles_give_no_growth": {"left_on_each_nm2": {"N*": 8.5, "CCHNCC*": 2.1, "CH3C(C)NCHC*": 1.3, "CN*": 0.94}, "most_limiting_step": "CCHNCC* → CCHNC* + C*, in the dose and purge of N2H4. Its barrier on the bare face is 1.37 eV. Made ten times faster both ways, it raises the growth a few cycles later from 0.1 to 0.2, the most of 40 tried that pile up no residue. Over the last 20 of 200 more cycles the mean growth is 0.18 with that haste, and 0.1 without."}}, "optB88-vdW": {"outcomes": {"50 to 175 °C": "no growth of Ni, with solid C favoured", "200 to 250 °C": "self-limited growth, with solid C favoured", "275 °C": "self-limited growth, with solid Ni3N (which is unstable to its elements at 300 °C, and so stands for an impure film) favoured", "300 to 650 °C": "self-limited growth"}, "°C": [100, 150, 200, 250, 300, 350, 400], "Ni in a cycle": [0, 0, 0.16, 1.2, 1.2, 1.2, 1.2], "Ni from the precursor alone, with no sink for its carbon": [0, 0, 0, 0, 0, 0, 0], "Ni from the precursor alone, if its residues can form solids, and its carbon graphite, with no barrier": [0, 0, 0.044, 1.1, 4.4, 41, 320], "C left in broken ligands by its first dose": [9.2, 18, 18, 18, 18, 17, 17], "at_175_°C_where_the_cycles_give_no_growth": {"left_on_each_nm2": {"N*": 9.4, "CCHNCC*": 3.9, "CH3C(C)NCHC*": 0.28, "CN*": 0.19}, "most_limiting_step": "CCHNCC* → CCHNC* + C*, in the dose and purge of N2H4. Its barrier on the bare face is 1.37 eV. Made ten times faster both ways, it raises the growth a few cycles later from 0.022 to 0.049, the most of 42 tried that pile up no residue. Over the last 20 of 200 more cycles the mean growth is 0.05 with that haste, and 0.022 without."}}, "RPBE": {"outcomes": {"50 to 650 °C": "no growth of Ni"}, "°C": [100, 150, 200, 250, 300, 350, 400], "Ni in a cycle": [0, 0, 0, 0, 0, 0, 0], "Ni from the precursor alone, with no sink for its carbon": [0, 0, 0, 0, 0, 0, 0], "Ni from the precursor alone, if its residues can form solids, and its carbon graphite, with no barrier": [0, 0, 0, 0, 0, 0, 0], "C left in broken ligands by its first dose": [0, 0, 0, 0, 0, 0, 0], "at_400_°C_where_the_cycles_give_no_growth": {"left_on_each_nm2": {"N*": 1.8}}}, "rev-vdW-DF2, if every adsorbate crowds every other": {"50 to 100 °C": "no growth of Ni, with solid Ni3N (which is unstable to its elements at 300 °C, and so stands for an impure film) favoured", "125 to 300 °C": "no growth of Ni, with solid C favoured", "325 °C": "self-limited growth, with solid C favoured", "350 to 650 °C": "self-limited growth"}}, "one_simulated_cycle": {"about": "Cycle 3 of rev-vdW-DF2's simulation at 350 °C, on each nm². Only the largest amounts are given.", "doses": [{"dose": "Ni(iPr-dad)2", "gases_given_off_less_taken_up": {"H2(g)": 15, "HCN(g)": 1.5, "Ni(iPr-dad)2(g)": -1.1, "N2(g)": 0.14, "C2H2(g)": 0.044}, "left_after_its_purge": {"N*": 3.7, "CCHNCC*": 3.5, "CHCC*": 0.65, "C2*": 0.27, "CCHNC*": 0.051}}, {"dose": "N2H4", "gases_given_off_less_taken_up": {"H2(g)": 5200, "N2H4(g)": -2600, "N2(g)": 2600, "HCN(g)": 17, "NHNH(g)": 2.9, "NH3(g)": 0.065}, "left_after_its_purge": {"N*": 4.5}}]}, "simulated_window_up_to_400_°C": {"rev-vdW-DF2": "300 to 400 °C", "r²SCAN+rVV10": "300 to 400 °C", "optB88-vdW": "300 to 400 °C", "RPBE": "none", "agreement": "The functionals disagree on whether there is one.", "rev-vdW-DF2, if every adsorbate crowds every other": "350 to 400 °C", "what the precursor's own deposition leaves of each window if its carbon can also become graphite with no barrier": {"rev-vdW-DF2": "none", "r²SCAN+rVV10": "none", "optB88-vdW": "none"}, "caveat": "Within rev-vdW-DF2's window, a long dose of the precursor by itself favours solid C. It might go on decomposing on that solid, which the model can't show, so a real window may end far lower.", "solids_within_a_cycle": "At 350 °C rev-vdW-DF2 favours solid C after Ni(iPr-dad)2, by 0.97 eV an atom; and Ni3N (which is unstable to its elements at 300 °C, and so stands for an impure film) after N2H4, by 0.10 eV an atom. The model keeps such atoms on top, for another dose to remove, so a real film may be less pure, or that solid.", "self-limited growth, without the window's other conditions": {"rev-vdW-DF2": "200 to 400 °C", "r²SCAN+rVV10": "225 to 400 °C", "optB88-vdW": "200 to 400 °C", "RPBE": "none"}}}